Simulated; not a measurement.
{"material": "Fm-3m LaSe(100) on P6₂22 NbGe₂(0001)", "family": "joints between two conductors", "design": {"substrate": "NbGe2", "film": "LaSe", "fit": 1}, "method": "One abrupt interface between two stoichiometric slabs in vacuum, at 0 K, with the film strained to the substrate. Indices are on the axes of each space group's standard setting. Each crystal was relaxed beforehand in r²SCAN+rVV10 in VASP. The learned potential PET-MAD ranked its faces and endings, and with D3 chose the arrangement, and but for magnetic metals and some other magnets set the film's thinning and inner displacements and each slab's far face, which DFT holds as they are. r²SCAN+rVV10 in our DFT code (PAW, 480 eV, dipole correction) relaxed up to 6 Å on each side of the interface, and the same atoms of each slab alone, for up to three pairs of endings. The values are those of the pair with the highest work of separation less the cost of its two cuts, which is the potential's less what the bare slabs gain in DFT.", "check_against_measurements": {"summary": "The works were compared with published values for 30 pairs. The 6 pairs of solid elements, whose values rest on estimated surface energies, were 0.27 J/m² off (root mean square), but the 24 of a metal on a carbide, nitride or boride, mostly measured as liquid drops and then raised by 28% (the median by which the solid metals' calculated surface energies exceed their liquids' measured surface tensions), were 1.3 J/m² too high on average, and their differences hardly beat predicting none (1.15 against 1.26 J/m²). The work functions of 41 faces, nearly all of elements, were 0.31 eV off, and 0.11 eV too low on average. Works between other compounds, and the distance, are unchecked. About a fifth of the library was added after this comparison: most of its magnets, ordered alloys and semimetals, every crystal of over 24 atoms, and those with Pr, Nd or a noble gas.", "properties": {"work of separation": {"bar": "missed, with an error in a change of 1.18 J/m², against a bar of 0.45 and 1.44 for predicting no change", "least_change_taken_as_resolved": "1.45 J/m²"}, "contact potential": {"bar": "missed, with an error in a change of 0.41 eV, against a bar of 0.30 and 0.82 for predicting no change", "least_change_taken_as_resolved": "0.45 eV"}}}, "warnings": ["Nothing tests how far the two crystals would react in time, or whether this interface could be grown. Other faces, endings or oxygen contents can give very different values."], "substrate": {"formula": "NbGe2", "space_group": "P6_222", "lattice_lengths_A": [4.957, 4.957, 6.768], "face": "(0001)", "cells_in_the_ending": 1, "outer_planes_before_relaxing": "NbGe₂, NbGe₂ at 2.3 Å", "on_the_relaxed_bare_face": "each element's outermost atom lies at a depth of 0.0 Å for Ge and 0.2 Å for Nb", "bare_work_function_eV": 4.31}, "film": {"formula": "LaSe", "space_group": "Fm-3m", "lattice_lengths_A": [6.083, 6.083, 6.083], "face": "(100)", "cells_in_the_ending": 1, "outer_planes_before_relaxing": "LaSe, LaSe at 3.0 Å", "on_the_relaxed_bare_face": "each element's outermost atom lies at a depth of 0.0 Å for Se and 0.3 Å for La", "note": "The lattice lengths are the unstrained crystal's, and the bare levels the strained film's.", "bare_work_function_eV": 2.36}, "fit": "6 cells of LaSe(100) on 5 of NbGe₂(0001), with [01-1] along [1-100], in 106.4 Å² and 138 atoms; the film is strained by −0.2% and −4.0% in the plane and +0.7% along its normal", "values": {"work_of_separation_J_per_m2": 2.07, "shortest_distance_across_A": 2.82, "contact_potential_eV": -1.95}, "standard_errors": {}, "definitions": {"work_of_separation_J_per_m2": "The energy to part the interface into two relaxed slabs, with the film still strained.", "shortest_distance_across_A": "The shortest distance between an atom of the substrate and one of the film.", "contact_potential_eV": "The film's work function less the substrate's, on the bare faces that join."}, "search": ["the learned potential PET-MAD, with D3's dispersion, relaxed 32 placings, and has a work of separation of 2.14 J/m² for this one", "NbGe₂ ends, before relaxing and in one cell of its face, in NbGe₂, NbGe₂ at 2.3 Å", "LaSe ends, before relaxing and in one cell of its face, in LaSe, LaSe at 3.0 Å"], "other_endings": [], "bonding": "shortest distance across 2.82 Å (La–Ge, the film's atom first); contacts within 1.17 times their covalent radii and 0.7 Å of both atoms' shortest: La–Ge 13.2 per nm² at 2.82–3.37 Å, Se–Nb 3.8 per nm² at 2.93–3.19 Å, La–Nb 5.6 per nm² at 3.43–3.59 Å", "structure": {"cell_A": [[0.0, 8.586, 0.0], [-12.392, -4.293, 0.0], [0.0, 0.0, 38.4]], "symbols": "Nb Ge Ge Nb Ge Ge Nb Ge Ge Nb Ge Ge Nb Ge Ge Nb Ge Ge Nb Ge Ge Nb Ge Ge Nb Ge Ge Nb Ge Ge Nb Ge Ge Nb Ge Ge Nb Ge Ge Nb Ge Ge Nb Ge Ge Nb Ge Ge Nb Ge Ge Nb Ge Ge Nb Ge Ge Nb Ge Ge Nb Ge Ge Nb Ge Ge Nb Ge Ge Nb Ge Ge Nb Ge Ge Nb Ge Ge Nb Ge Ge Nb Ge Ge Nb Ge Ge Nb Ge Ge La Se La Se La Se La Se La Se La Se La Se La Se La Se La Se La Se La Se La Se La Se La Se La Se La Se La Se La Se La Se La Se La Se La Se La Se", "substrate_atoms": 90, "positions_from_the_learned_potential_A": [[-9.91, 4.29, 7.63], [-7.46, 2.82, 7.4], [-9.91, 1.47, 7.4], [-8.68, 2.15, 9.78], [-11.2, 3.57, 9.72], [-6.15, 0.72, 9.73], [-6.2, 2.15, 12.0], [-8.65, 3.59, 12.0], [-8.7, 0.7, 12.0], [-9.93, 4.28, 14.24], [-7.39, 2.89, 14.23], [-9.96, 1.39, 14.23], [-8.67, 2.14, 16.37], [-11.18, 3.6, 16.57], [-6.16, 0.68, 16.58], [-6.21, 2.14, 18.78], [-8.68, 3.52, 18.56], [-8.66, 0.76, 18.56], [-4.96, 4.29, 7.63], [-2.5, 2.82, 7.4], [-4.95, 1.47, 7.4], [-3.72, 2.15, 9.78], [-6.25, 3.57, 9.72], [-1.2, 0.72, 9.73], [-1.24, 2.15, 12.0], [-3.69, 3.59, 12.0], [-3.74, 0.7, 12.0], [-4.96, 4.29, 14.26], [-2.47, 2.89, 14.25], [-4.97, 1.39, 14.25], [-3.73, 2.14, 16.46], [-6.2, 3.59, 16.57], [-1.2, 0.7, 16.54], [-1.26, 2.14, 18.74], [-3.73, 3.55, 18.72], [-3.71, 0.73, 18.71], [-7.43, 0.0, 7.63], [-4.98, -1.47, 7.4], [-7.43, 5.76, 7.4], [-6.2, -2.15, 9.78], [-8.72, -0.72, 9.72], [-3.68, 5.01, 9.73], [-3.72, 6.44, 12.0], [-6.17, -0.7, 12.0], [-6.22, 4.99, 12.0], [-7.43, 0.01, 14.24], [-4.95, -1.4, 14.25], [-7.42, 5.7, 14.23], [-6.2, -2.14, 16.49], [-8.7, -0.7, 16.41], [-3.71, 5.0, 16.54], [-3.69, 6.44, 18.74], [-6.27, -0.78, 18.89], [-6.25, 5.07, 18.88], [-12.39, 0.0, 7.63], [-9.93, -1.47, 7.4], [-12.39, -2.82, 7.4], [-11.16, -2.15, 9.78], [-1.29, 3.57, 9.72], [-8.63, 5.01, 9.73], [-8.67, -2.15, 12.0], [-11.13, -0.7, 12.0], [-11.18, -3.59, 12.0], [-0.01, 4.29, 14.26], [-9.93, -1.42, 14.23], [-0.01, 1.39, 14.25], [-11.15, -2.16, 16.49], [-1.25, 3.57, 16.54], [-8.65, 4.98, 16.42], [-8.67, -2.15, 18.5], [-11.1, -0.79, 18.89], [-11.07, -3.52, 18.88], [-2.48, 0.0, 7.63], [-0.02, 7.12, 7.4], [-2.47, 5.76, 7.4], [-1.24, 6.44, 9.78], [-3.77, -0.72, 9.72], [-11.11, 0.72, 9.73], [-11.15, 2.15, 12.0], [-1.21, 7.88, 12.0], [-1.26, 4.99, 12.0], [-2.48, -0.0, 14.27], [-12.38, 2.89, 14.25], [-2.49, 5.69, 14.25], [-1.23, 6.43, 16.46], [-3.75, -0.72, 16.54], [-11.15, 0.68, 16.58], [-11.13, 2.14, 18.78], [-1.24, 7.84, 18.71], [-1.22, 5.02, 18.72], [-6.6, -2.14, 30.68], [-4.54, 4.3, 31.0], [-4.54, 4.3, 27.81], [-6.6, -2.14, 27.77], [-6.6, -2.14, 24.87], [-4.53, 4.28, 24.68], [-4.61, 4.3, 21.46], [-6.61, -2.14, 22.03], [-6.6, 2.15, 30.68], [-4.54, 0.01, 31.0], [-4.54, 0.0, 27.81], [-6.6, 2.15, 27.77], [-6.6, 2.15, 24.72], [-4.53, 0.02, 24.68], [-4.61, 0.0, 21.44], [-6.66, 2.15, 21.58], [-10.74, -2.14, 30.68], [-8.67, 4.3, 31.0], [-8.67, 4.3, 27.81], [-10.73, -2.14, 27.77], [-10.74, -2.14, 24.87], [-8.67, 4.28, 24.68], [-8.67, 4.42, 21.26], [-10.74, -2.14, 22.03], [-10.74, 2.15, 30.68], [-8.67, 0.01, 31.0], [-8.67, 0.0, 27.81], [-10.73, 2.15, 27.77], [-10.74, 2.15, 24.72], [-8.67, 0.02, 24.68], [-8.67, -0.12, 21.26], [-10.69, 2.15, 21.59], [-2.47, 2.15, 30.68], [-0.41, 0.01, 31.0], [-0.41, 0.0, 27.81], [-2.47, 2.15, 27.77], [-2.46, 2.15, 24.73], [-0.41, -0.01, 24.68], [-0.34, 0.0, 21.44], [-2.38, 2.15, 21.56], [-2.47, 6.45, 30.68], [-0.41, 4.3, 31.0], [-0.41, 4.3, 27.81], [-2.47, 6.44, 27.77], [-2.49, 6.44, 24.73], [-0.41, 4.32, 24.68], [-0.35, 4.29, 21.45], [-2.58, 6.44, 21.56]], "relaxed_positions_A": [[-9.91, 4.29, 7.63], [-7.46, 2.82, 7.4], [-9.91, 1.47, 7.4], [-8.68, 2.15, 9.78], [-11.2, 3.57, 9.72], [-6.15, 0.72, 9.73], [-6.2, 2.15, 12.0], [-8.65, 3.59, 12.0], [-8.7, 0.7, 12.0], [-9.93, 4.27, 14.25], [-7.39, 2.9, 14.23], [-9.96, 1.39, 14.23], [-8.67, 2.15, 16.36], [-11.19, 3.62, 16.6], [-6.16, 0.67, 16.6], [-6.22, 2.15, 18.79], [-8.7, 3.5, 18.59], [-8.65, 0.79, 18.59], [-4.96, 4.29, 7.63], [-2.5, 2.82, 7.4], [-4.95, 1.47, 7.4], [-3.72, 2.15, 9.78], [-6.25, 3.57, 9.72], [-1.2, 0.72, 9.73], [-1.24, 2.15, 12.0], [-3.69, 3.59, 12.0], [-3.74, 0.7, 12.0], [-4.96, 4.29, 14.26], [-2.47, 2.89, 14.25], [-4.98, 1.39, 14.27], [-3.72, 2.15, 16.47], [-6.22, 3.62, 16.6], [-1.19, 0.68, 16.56], [-1.27, 2.15, 18.73], [-3.79, 3.57, 18.76], [-3.72, 0.73, 18.76], [-7.43, 0.0, 7.63], [-4.98, -1.47, 7.4], [-7.43, 5.76, 7.4], [-6.2, -2.15, 9.78], [-8.72, -0.72, 9.72], [-3.68, 5.01, 9.73], [-3.72, 6.44, 12.0], [-6.17, -0.7, 12.0], [-6.22, 4.99, 12.0], [-7.42, 0.02, 14.25], [-4.95, -1.4, 14.27], [-7.42, 5.71, 14.24], [-6.21, -2.14, 16.53], [-8.72, -0.66, 16.44], [-3.69, 4.98, 16.55], [-3.69, 6.43, 18.73], [-6.3, -0.78, 18.99], [-6.27, 5.08, 18.99], [-12.39, 0.0, 7.63], [-9.93, -1.47, 7.4], [-12.39, -2.82, 7.4], [-11.16, -2.15, 9.78], [-1.29, 3.57, 9.72], [-8.63, 5.01, 9.73], [-8.67, -2.15, 12.0], [-11.13, -0.7, 12.0], [-11.18, -3.59, 12.0], [-0.0, 4.29, 14.26], [-9.93, -1.42, 14.24], [-0.01, 1.4, 14.27], [-11.14, -2.15, 16.53], [-1.27, 3.6, 16.55], [-8.63, 4.95, 16.44], [-8.67, -2.15, 18.5], [-11.08, -0.79, 18.99], [-11.05, -3.51, 18.99], [-2.48, 0.0, 7.63], [-0.02, 7.12, 7.4], [-2.47, 5.76, 7.4], [-1.24, 6.44, 9.78], [-3.77, -0.72, 9.72], [-11.11, 0.72, 9.73], [-11.15, 2.15, 12.0], [-1.21, 7.88, 12.0], [-1.26, 4.99, 12.0], [-2.48, -0.0, 14.27], [-12.37, 2.9, 14.27], [-2.49, 5.69, 14.25], [-1.24, 6.43, 16.48], [-3.76, -0.69, 16.56], [-11.13, 0.67, 16.6], [-11.13, 2.14, 18.79], [-1.24, 7.85, 18.76], [-1.17, 5.01, 18.76], [-6.61, -2.14, 30.77], [-4.54, 4.3, 31.09], [-4.54, 4.29, 27.9], [-6.61, -2.14, 27.85], [-6.61, -2.14, 24.97], [-4.54, 4.28, 24.72], [-4.63, 4.31, 21.46], [-6.63, -2.14, 22.14], [-6.61, 2.15, 30.77], [-4.54, 0.01, 31.09], [-4.54, 0.0, 27.9], [-6.61, 2.15, 27.85], [-6.61, 2.15, 24.81], [-4.54, 0.02, 24.71], [-4.63, -0.02, 21.44], [-6.67, 2.14, 21.69], [-10.74, -2.14, 30.77], [-8.67, 4.3, 31.09], [-8.67, 4.29, 27.9], [-10.74, -2.14, 27.85], [-10.74, -2.15, 24.97], [-8.67, 4.28, 24.74], [-8.67, 4.42, 21.27], [-10.72, -2.15, 22.14], [-10.74, 2.15, 30.77], [-8.67, 0.01, 31.09], [-8.67, 0.0, 27.9], [-10.74, 2.15, 27.85], [-10.74, 2.15, 24.81], [-8.67, 0.01, 24.74], [-8.68, -0.12, 21.27], [-10.67, 2.15, 21.69], [-2.48, 2.15, 30.77], [-0.41, 0.01, 31.09], [-0.41, 0.0, 27.9], [-2.48, 2.15, 27.85], [-2.45, 2.15, 24.82], [-0.42, -0.01, 24.71], [-0.33, 0.02, 21.44], [-2.41, 2.15, 21.71], [-2.48, 6.45, 30.77], [-0.41, 4.3, 31.09], [-0.41, 4.29, 27.9], [-2.48, 6.44, 27.85], [-2.5, 6.44, 24.82], [-0.42, 4.31, 24.72], [-0.32, 4.28, 21.46], [-2.55, 6.43, 21.71]], "largest_force_eV_per_A": 0.056}, "run_times": ["structure search with the learned potential PET-MAD and D3 (138 atoms): 125 s on 16 vCPUs (AMD EPYC).", "r²SCAN+rVV10 relaxation of a slab in our DFT code, 3 runs (48 to 138 atoms): 36 to 467 s each on 16 vCPUs (AMD EPYC, Intel Xeon).", "r²SCAN+rVV10 single point of a slab in our DFT code (138 atoms): 326 s on 60 vCPUs (Intel Xeon).", "r²SCAN+rVV10 single point of a slab in our DFT code, 2 runs (48 to 90 atoms): 47 to 179 s each on 16 vCPUs (AMD EPYC, Intel Xeon)."]}